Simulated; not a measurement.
{"formula": "Sb3O4Cl", "space_group": "P2/c", "property": "elastic stiffness", "method": {"name": "r²SCAN, from the stresses under strains of about 1% with the atoms relaxed, at 0 K", "program": "dft", "known_error": "In our tests of r²SCAN on semiconductors and insulators without moments, the bulk modulus was typically 6% from the measured one (167 crystals), and the shear modulus 4%, mostly too high (57)."}, "notes": ["The constants are the independent ones, in Voigt's notation, with x along a and y in the plane of a and b.", "The first three moduli are a polycrystal's, as Hill's means of Reuss's and Voigt's bounds, and they give the sound speeds and the Debye temperature. The hydrostatic bulk modulus is a single crystal's, in the limit of zero pressure. The minimum conductivity is Cahill's estimate of what vibrations alone would carry in the same solid fully disordered, at high temperature, and isn't the crystal's.", "An elastically stable crystal can still have unstable vibrations.", "The values leave out spin–orbit coupling.", "The remaining notes are on the crystal's structure and ground state.", "The gap in r²SCAN is typically 20 to 30% too narrow, by our tests."], "structure": {"cell": {"a": 9.817, "b": 5.32, "c": 5.643, "beta": 95.22}, "sites": [["Sb", "2e", 0, 0.1796, 0.25], ["Sb", "4g", 0.2931, 0.2939, 0.6995], ["O", "4g", 0.1162, 0.0847, 0.6032], ["O", "4g", 0.2099, 0.4736, 0.9544], ["Cl", "2f", 0.5, 0.2979, 0.25]], "relaxed_in": "r²SCAN", "starting_structure": "a calculated one from the Materials Project"}, "values": {"bulk_modulus_GPa": 38.4, "shear_modulus_GPa": 17.6, "young_modulus_GPa": 45.8, "poisson_ratio": 0.3, "elastically_stable": true, "elastic_constants_GPa": {"C11": 63.4, "C12": 36.7, "C13": 14.8, "C22": 54.2, "C23": 15.0, "C33": 102, "C44": 15.6, "C55": 17.2, "C66": 14.3, "C15": 7.7, "C25": 1.1, "C35": 3.8, "C46": 1.3}, "density_g_per_cm3": 5.26, "hydrostatic_bulk_modulus_GPa": 37.6, "bulk_modulus_bounds_GPa": [37.6, 39.1], "shear_modulus_bounds_GPa": [15.6, 19.6], "universal_anisotropy_index": 1.3, "bulk_over_shear_modulus": 2.18, "young_moduli_along_x_y_z_GPa": [35.6, 31.8, 96.5], "linear_compressibilities_along_x_y_z_per_TPa": [8.61, 10.7, 7.22], "longitudinal_sound_speed_km_per_s": 3.43, "transverse_sound_speed_km_per_s": 1.83, "mean_sound_speed_km_per_s": 2.04, "debye_temperature_K": 231, "minimum_lattice_thermal_conductivity_W_per_m_K": 0.57}, "ground_state": {"method": "r²SCAN", "program": "dft", "energy_above_hull_meV_per_atom": 4, "magnetic_order": "none"}, "run_times": {"this_property": ["r²SCAN relaxation in a fixed cell for the elastic constants, 9 runs (16 atoms, 60 k-points): from 8 s (1 step) to 27 s (8 steps) on 16 vCPUs (AMD EPYC), summing to 3.1 min."]}}